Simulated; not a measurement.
{"formula": "C15H9BrCl2O", "space_group": "P2_1", "property": "electric field gradients and quadrupole couplings", "method": {"name": "r²SCAN+rVV10", "program": "dft", "known_error": "In our tests on 74 crystals, 83 quadrupole couplings of various elements lay typically 10% from the measured ones, and within 25% four times in five, though small ones can be far off."}, "notes": ["The gradients are for atoms at rest. Vzz is the tensor's principal value of largest size. A coupling is the size of eQVzz/h, for the isotope's tabulated quadrupole moment Q (Stone, IAEA, INDC(NDS)-0833, 2021). A site's number counts its element's sites in the structure's order.", "Our tests had no ²H. Where water or a CH₃, NH₃ or NH₄ group turns, a measured coupling is an average, and can be far smaller.", "The remaining notes are on the crystal's structure and ground state.", "In a crystal of molecules, the gap in r²SCAN+rVV10 was typically 35 to 45% narrower than by G₀W₀ in our tests."], "caution": "Some of these results are doubtful; see the notes after them.", "structure": {"cell": {"a": 7.495, "b": 9.741, "c": 9.564, "beta": 109.22}, "sites": [["C", "2a", 0.0001, 0, 0.2457], ["C", "2a", 0.0129, 0.1103, 0.1571], ["C", "2a", 0.0744, 0.0068, 0.399], ["C", "2a", 0.0993, 0.2306, 0.2225], ["C", "2a", 0.1545, 0.1291, 0.4631], ["C", "2a", 0.1688, 0.2432, 0.3775], ["C", "2a", 0.2525, 0.3643, 0.4604], ["C", "2a", 0.3145, 0.486, 0.428], ["C", "2a", 0.3364, 0.9166, 0.1052], ["C", "2a", 0.3504, 0.0133, 0.0028], ["C", "2a", 0.375, 0.597, 0.5399], ["C", "2a", 0.4307, 0.9393, 0.2547], ["C", "2a", 0.4483, 0.6535, 0.8046], ["C", "2a", 0.46, 0.131, 0.0459], ["C", "2a", 0.4619, 0.5585, 0.6989], ["H", "2a", 0.0418, 0.6009, 0.9624], ["H", "2a", 0.0718, 0.9178, 0.466], ["H", "2a", 0.11, 0.3151, 0.1527], ["H", "2a", 0.2103, 0.137, 0.5827], ["H", "2a", 0.2664, 0.3558, 0.5769], ["H", "2a", 0.247, 0.8273, 0.0693], ["H", "2a", 0.3667, 0.7462, 0.7678], ["H", "2a", 0.412, 0.8663, 0.3343], ["H", "2a", 0.4686, 0.205, 0.9639], ["O", "2a", 0.3549, 0.7179, 0.5036], ["Br", "2a", 0.3183, 0.5373, 0.2379], ["Cl", "2a", 0.1069, 0.3492, 0.8366], ["Cl", "2a", 0.2183, 0.9907, 0.8179]], "relaxed_in": "r²SCAN+rVV10", "starting_structure": "a measured one from the Crystallography Open Database"}, "values": {"sites": {"C1": {"Vzz_1e21_V_per_m2": -3.7, "asymmetry": 0.57}, "C2": {"Vzz_1e21_V_per_m2": 2.47, "asymmetry": 0.3}, "C3": {"Vzz_1e21_V_per_m2": 2.57, "asymmetry": 0.28}, "C4": {"Vzz_1e21_V_per_m2": 3.26, "asymmetry": 0.15}, "C5": {"Vzz_1e21_V_per_m2": 3.21, "asymmetry": 0.1}, "C6": {"Vzz_1e21_V_per_m2": 2.31, "asymmetry": 0.49}, "C7": {"Vzz_1e21_V_per_m2": 3.19, "asymmetry": 0.14}, "C8": {"Vzz_1e21_V_per_m2": 3.18, "asymmetry": 0.88}, "C9": {"Vzz_1e21_V_per_m2": 2.36, "asymmetry": 0.27}, "C10": {"Vzz_1e21_V_per_m2": -3.79, "asymmetry": 0.52}, "C11": {"Vzz_1e21_V_per_m2": 4.19, "asymmetry": 0.1}, "C12": {"Vzz_1e21_V_per_m2": 3.52, "asymmetry": 0.18}, "C13": {"Vzz_1e21_V_per_m2": 3.54, "asymmetry": 0.11}, "C14": {"Vzz_1e21_V_per_m2": 2.46, "asymmetry": 0.3}, "C15": {"Vzz_1e21_V_per_m2": 2.15, "asymmetry": 0.54}, "H1": {"Vzz_1e21_V_per_m2": 2.85, "asymmetry": 0.07, "isotope": "2H", "quadrupole_coupling_size_MHz": 0.197, "highest_NQR_line_MHz": 0.151}, "H2": {"Vzz_1e21_V_per_m2": 2.88, "asymmetry": 0.08, "isotope": "2H", "quadrupole_coupling_size_MHz": 0.199, "highest_NQR_line_MHz": 0.153}, "H3": {"Vzz_1e21_V_per_m2": 2.86, "asymmetry": 0.06, "isotope": "2H", "quadrupole_coupling_size_MHz": 0.198, "highest_NQR_line_MHz": 0.152}, "H4": {"Vzz_1e21_V_per_m2": 2.82, "asymmetry": 0.08, "isotope": "2H", "quadrupole_coupling_size_MHz": 0.195, "highest_NQR_line_MHz": 0.15}, "H5": {"Vzz_1e21_V_per_m2": 2.73, "asymmetry": 0.09, "isotope": "2H", "quadrupole_coupling_size_MHz": 0.189, "highest_NQR_line_MHz": 0.146}, "H6": {"Vzz_1e21_V_per_m2": 2.89, "asymmetry": 0.06, "isotope": "2H", "quadrupole_coupling_size_MHz": 0.199, "highest_NQR_line_MHz": 0.153}, "H7": {"Vzz_1e21_V_per_m2": 2.83, "asymmetry": 0.05, "isotope": "2H", "quadrupole_coupling_size_MHz": 0.196, "highest_NQR_line_MHz": 0.149}, "H8": {"Vzz_1e21_V_per_m2": 2.69, "asymmetry": 0.05, "isotope": "2H", "quadrupole_coupling_size_MHz": 0.186, "highest_NQR_line_MHz": 0.142}, "H9": {"Vzz_1e21_V_per_m2": 2.86, "asymmetry": 0.07, "isotope": "2H", "quadrupole_coupling_size_MHz": 0.198, "highest_NQR_line_MHz": 0.152}, "O": {"Vzz_1e21_V_per_m2": -17.7, "asymmetry": 0.21, "isotope": "17O", "quadrupole_coupling_size_MHz": 11.0, "highest_NQR_line_MHz": 3.26}, "Br": {"Vzz_1e21_V_per_m2": 74.8, "asymmetry": 0.14, "isotope": "79Br", "quadrupole_coupling_size_MHz": 558, "highest_NQR_line_MHz": 280}, "Cl1": {"Vzz_1e21_V_per_m2": 34.2, "asymmetry": 0.16, "Vzz_axis": "towards a neighbouring C", "isotope": "35Cl", "quadrupole_coupling_size_MHz": 67.6, "highest_NQR_line_MHz": 34.0}, "Cl2": {"Vzz_1e21_V_per_m2": 34.7, "asymmetry": 0.15, "Vzz_axis": "towards a neighbouring C", "isotope": "35Cl", "quadrupole_coupling_size_MHz": 68.6, "highest_NQR_line_MHz": 34.4}}}, "ground_state": {"method": "r²SCAN+rVV10", "program": "dft", "energy_above_hull_meV_per_atom": 240, "magnetic_order": "none"}, "notes_on_the_results": {"notes": ["By Löwdin's projections, Cl1's p orbital along the axis of Vzz holds 1.28 electrons, and the two across it 1.93 each on average; Cl2's p orbital along the axis of Vzz holds 1.28 electrons, and the two across it 1.93 each on average. These counts move charge from anions to cations, so they compare only between sites with like neighbours, and to about 0.03 electron. In our tests such counts followed large changes of a gradient, but not always those of about 10%.", "Where the asymmetry is near 1, Vzz's sign and axis say little."]}, "run_times": {"this_property": ["r²SCAN+rVV10 single point with electric field gradients (56 atoms, 60 k-points): 33 s on 16 vCPUs (AMD EPYC).", "r²SCAN+rVV10 single point (56 atoms, 60 k-points): 60 s on 16 vCPUs (Intel Xeon).", "Together these used 25 vCPU-minutes."]}}